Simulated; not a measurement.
{"material": "amorphous Si₇₅Ba₂₅ oxynitride with 51% N", "nominal_atomic_percent": {"Ba": 10.44, "N": 29.7, "O": 28.54, "Si": 31.32}, "how_its_cells_were_made": "The learned potential PET-MAD-S 1.6 cooled 6 melts of about 101 atoms (starting temperature 3600 to 4300 K) at 78 to 95 K/ps, with its pressure corrected to DFT's, to 45% of their starting temperature, and then to 300 K in a few ps. VASP, in r²SCAN+rVV10 without spin, then relaxed each glass's atoms and volume at 0 K. Springs kept the hot anions from pairing. So fast a quench leaves more disorder than a real glass has, and the composition may really crystallise or unmix.", "cell": "Number 5 of 6. One cell's values scatter about the glass's.", "atoms_in_the_cell": {"Ba": 11, "N": 30, "O": 28, "Si": 31}, "structure": {"method": "A learned potential's quench, last relaxed in r²SCAN+rVV10 by our DFT code.", "cubic_cell_side_angstrom": 11.403, "positions_angstrom": {"Ba": [[2.45, 7.25, 4.33], [11.1, 6.58, 8.71], [0.43, 3.05, 4.54], [1.01, 1.97, 0.27], [6.02, 6.37, 1.92], [8.32, 10.79, 3.05], [3.15, 7.58, 0.17], [3.33, 8.88, 8.31], [7.18, 8.26, 5.2], [7.19, 11.27, 8.01], [8.47, 4.1, 10.69]], "N": [[9.88, 7.5, 5.32], [7.88, 8.02, 0.54], [11.05, 8.94, 7.53], [3.42, 0.25, 1.08], [2.1, 2.09, 7.24], [0.03, 9.3, 4.56], [8.34, 6.56, 9.52], [4.88, 2.6, 7.98], [11.01, 0.38, 7.23], [6.38, 5.02, 8.4], [5.5, 4.91, 4.06], [6.89, 3.57, 6.12], [10.6, 0.61, 4.4], [0.29, 6.84, 3.12], [9.35, 8.35, 2.71], [7.75, 3.02, 3.83], [2.87, 2.71, 2.09], [9.98, 5.97, 0.99], [5.75, 6.78, 10.6], [0.82, 4.32, 1.98], [10.22, 8.72, 11.39], [4.24, 2.48, 5.19], [9.05, 10.21, 5.96], [1.71, 0.01, 5.39], [1.3, 8.15, 9.98], [4.09, 0.19, 3.76], [6.59, 0.79, 5.17], [4.25, 4.77, 6.51], [5.54, 1.89, 2.66], [3.2, 9.22, 2.42]], "O": [[8.05, 5.7, 4.57], [3.82, 5.92, 8.94], [0.21, 3.01, 9.32], [7.91, 1.65, 1.38], [6.98, 4.07, 1.39], [1.68, 10.86, 8.1], [5.02, 4.01, 10.37], [7.64, 9.2, 9.81], [4.62, 1.28, 10.31], [2.75, 2.93, 9.72], [5.9, 9.32, 3.22], [11.18, 10.55, 9.85], [8.86, 1.62, 6.23], [8.71, 5.82, 7.06], [4.02, 0.29, 6.63], [7.63, 1.43, 10.09], [3.91, 9.54, 5.07], [3.34, 5.59, 1.81], [1.79, 4.65, 7.91], [10.49, 4.78, 5.44], [2.74, 4.53, 4.12], [2.5, 6.91, 6.87], [8.62, 10.9, 0.27], [1.28, 10.01, 0.54], [6.66, 7.57, 7.47], [6.1, 11.35, 0.44], [4.27, 9.99, 10.42], [1.25, 11.2, 2.77]], "Si": [[10.34, 9.03, 6.02], [9.39, 5.89, 5.58], [4.57, 11.31, 11.22], [5.69, 4.0, 7.24], [7.52, 6.34, 8.06], [10.61, 7.97, 3.74], [4.42, 9.83, 3.39], [1.58, 3.17, 8.56], [3.8, 1.96, 6.78], [9.46, 7.6, 1.18], [3.91, 1.47, 2.21], [3.34, 11.07, 5.26], [0.35, 9.24, 10.77], [5.3, 1.37, 4.3], [11.28, 5.69, 2.0], [7.01, 4.42, 4.6], [7.0, 2.75, 2.28], [1.28, 0.59, 6.97], [4.2, 4.21, 4.86], [4.37, 2.71, 9.64], [2.51, 4.33, 2.37], [0.04, 10.38, 8.25], [2.29, 10.44, 1.72], [5.28, 5.5, 9.63], [0.47, 10.93, 4.2], [7.57, 2.15, 5.36], [9.86, 0.32, 5.91], [8.66, 9.36, 11.12], [3.1, 5.58, 7.49], [7.28, 7.53, 10.39], [7.5, 0.7, 0.08]]}}, "density": {"method": "The volume that VASP's r²SCAN+rVV10 gave after the learned potential's quench.", "known_error": "It was 4% from the measured density (root mean square) in 45 oxide glasses and dense films.", "g_per_cm3": 3.64}, "thermal_conductivity": {"method": "Calculated by the harmonic theory of Allen and Feldman, in r²SCAN+rVV10 without spin, by our plane-wave PAW DFT code. That relaxed the cell's atoms again at its volume, to 0.003 eV/Å, and found its force constants by perturbation theory, at 500 eV and Γ. They were interpolated to 4×4×4 wavevectors, with the long-ranged forces of the Born charges. A mode's diffusivity sums its couplings to the others by the heat flux, and we gave that sum's delta function a Gaussian's standard deviation of 1.4 meV, which is four spacings of the lower half of the modes. The modes have Bose–Einstein statistics, and the structure is frozen at every temperature. Anharmonicity, the long free paths of sound waves, any electrons' heat and a film's interfaces are left out.", "known_error": "It usually reads low, and it failed its check on films. For about 55 bulk oxide glasses at room temperature, it gave a median 0.8 of the measured value, and 0.65 to 1.1 for eight in ten. About a quarter of those were measured as diffusivities, which we multiplied by our own heat capacities. For 19 oxide and nitride films the median was 0.8 too, but that range was 0.5 to 1.6, and it predicted the changes between one laboratory's films no better than assuming none. In–Zn and In–Ga–Zn oxides read 0.45 to 0.75, and no oxide of Hf or Zr could be checked. Other temperatures are nearly unchecked, and the cold values can be much lower still, as Si₃N₄'s was at 100 K.", "at_300_k_w_per_m_k": 0.6, "along_x_y_and_z_at_300_k_w_per_m_k": [0.554, 0.592, 0.654], "by_temperature_w_per_m_k": {"100 K": 0.292, "150 K": 0.405, "200 K": 0.488, "250 K": 0.551, "300 K": 0.6, "400 K": 0.668, "500 K": 0.711, "600 K": 0.739}}, "dielectric_response": {"method": "Perturbation theory in r²SCAN+rVV10 by our DFT code, on a shifted 2×2×2 mesh, with the ions' part from the harmonic modes at Γ. One soft mode can dominate that part in a cell.", "known_error": "These weren't themselves checked against measurements. In 356 oxide cells both constants were a median 2% above those of a method in VASP, whose static constant erred by about 25% against measured oxides. That one was 1.6 to 1.8 times too high for five of nine films with much La or Zr, and only 0.4 to 0.6 of the four highest measured constants, those of Nb₂O₅, SrTa₂O₆, LaLuO₃ and a bismuth borate.", "electronic_dielectric_constant": 3.27, "static_dielectric_constant": 9.63, "mean_born_charges_e": {"Ba": 2.67, "N": -2.28, "O": -1.93, "Si": 3.01}}, "run_times": ["r²SCAN+rVV10 relaxation, perturbation theory with a field and Allen–Feldman sums in our DFT code (100 atoms): 525 s on 16 vCPUs (AMD EPYC)."]}